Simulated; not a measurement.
{"formula": "V7C3", "space_group": "Pnma", "property": "relaxed structure and formation energy", "method": {"name": "r²SCAN", "program": "dft", "known_error": "On alloys and other crystals with few anions or none in our tests, it missed measured formation enthalpies by 0.05 eV per atom and volumes by 1.5% on average. Its competing phases and elements may have used any of our builds. Put on one zero, their energies agreed within 0.13 meV per atom in nine of ten, but about one magnetic run in fifty ended in another state."}, "notes": ["A learned potential took the relaxation's first steps, and DFT finished it. No distortion of lower symmetry was looked for, except any that an order of spins or orbitals brings, so the crystal may be unstable against one.", "The hull is built from a list of measured and predicted phases of these elements, in the same method. Most of those were relaxed by a learned potential and then loosely by DFT, which in a few left the potential's cell as it was.", "In our tests the cohesive energies of 22 transition metals missed by 0.4 eV per atom on average, and a compound carries its elements' errors in proportion.", "The states at the Fermi level are averaged over about 0.1 eV.", "A label such as V1 counts that element's sites, in the structure's order.", "The formation energy is relative to bcc V and graphite.", "Our list of phases has no other structure of this formula, so none was compared."], "values": {"formation_energy_eV_per_atom": -0.435, "energy_above_hull_meV_per_atom": 79, "cohesive_energy_eV_per_atom": 5.99, "band_gap_eV": 0.0, "states_at_fermi_level_per_eV_per_atom": 0.6, "unenhanced_sommerfeld_coefficient_mJ_per_K2_per_mol_of_atoms": 1.41, "density_g_per_cm3": 6.34, "volume_Å3_per_atom": 10.28, "magnetic_order": "none", "dimensions_of_bonding": 3, "is_polar": false, "nearest_neighbours_Å": {"V–C": 2.09}, "neighbours": {"V1 and V4": "4 C (3 at 2.09 to 2.18 and 1 at 2.46 to 2.50 Å) and 11 V at 2.49 to 2.89 Å", "V2": "3 C at 2.11 Å and 12 V at 2.56 to 2.81 Å", "V3": "4 C (2 at 2.15 and 2 at 2.41 Å) and 11 V at 2.34 to 2.81 Å", "V5": "4 C (2 at 2.14, 1 at 2.52 and 1 at 2.71 Å, the nearest two 145° apart) and 11 V at 2.45 to 2.89 Å", "C1": "9 V (6 at 2.11 to 2.18 and 3 at 2.46 to 2.52 Å)", "C2": "9 V at 2.09 to 2.71 Å"}, "lowest_mixture_of_other_formulas": [{"formula": "V2C", "space_group": "Pnma", "share_of_atoms": 0.9, "formation_energy_eV_per_atom": -0.572, "structure_is_by_analogy": true}, {"formula": "V", "share_of_atoms": 0.1}], "energy_above_that_mixture_meV_per_atom": 79}, "structure": {"cell": {"a": 4.393, "b": 7.293, "c": 12.833}, "sites": [["V", "4c", -0.007, 0.25, 0.1189], ["V", "4c", 0.2594, 0.25, 0.5823], ["V", "4c", 0.2597, 0.25, 0.7816], ["V", "8d", 0.0176, 0.5588, 0.6842], ["V", "8d", 0.246, 0.5633, 0.4732], ["C", "4c", 0.0269, 0.25, 0.4385], ["C", "8d", 0.0263, 0.5318, 0.1617]], "relaxed_in": "r²SCAN", "before_relaxation": {"source": "a guess, made by putting other elements into another crystal's structure, and relaxing or resizing it with learned potentials", "space_group": "Pnma", "cell": {"a": 4.352, "b": 7.378, "c": 12.832}, "sites": [["V", "4c", 0.0025, 0.25, 0.1181], ["V", "4c", 0.2498, 0.25, 0.5827], ["V", "4c", 0.2538, 0.25, 0.7871], ["V", "8d", 0.0046, 0.5573, 0.6841], ["V", "8d", 0.2488, 0.5656, 0.4756], ["C", "4c", 0.0244, 0.25, 0.4364], ["C", "8d", 0.025, 0.5302, 0.16]]}}, "notes_on_the_results": {"notes": ["Through their 4 C, V1, V3 and V4 each share edges with 8 V, and corners with 16 V (V–C–V 81 to 146°). Through its 3 C, V2 shares edges with 4 V, and corners with 16 V (V–C–V 78 to 137°). Through its 4 C, V5 shares edges with 7 V, and corners with 18 V (V–C–V 78 to 143°).", "The V₂C in the mixture lies 9 meV per atom below a measured form, which is in space group Pbcn (COD 1533881).", "The relaxed crystal is itself among the listed phases, one built by analogy with a form of Cr₇C₃.", "No lower state came from starting with parallel or opposed spins."]}, "run_times": {"relaxation_and_ground_state": ["The learned potential PET-OMat, first guess at the structure, which DFT may not use (40 atoms): 11 s on 4 vCPUs (AMD EPYC).", "r²SCAN single point, 26 runs: from 11 s (40 atoms, 96 k-points, light settings) to 3.2 min (80 atoms, 48 k-points, spin-polarised, light settings) on 16 vCPUs, summing to 21 min.", "r²SCAN relaxation (40 atoms, 135 k-points, 9 steps): 39 s on 16 vCPUs (AMD EPYC).", "r²SCAN single point with band energies (40 atoms, 112 k-points, bands at 127 k-points): 76 s on 16 vCPUs (Intel Xeon).", "Together these used 6.2 vCPU-hours."]}}